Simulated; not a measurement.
{"fragment": "CH3I", "formula": "CH3I", "face": "NiSi₂(111)", "about": "Part of a network of reactions for the thermal atomic layer deposition of NiSi2 on itself. The slab was cut from the crystal at rev-vdW-DF2's lattice (a = 5.437 Å), and is 10.9 Å thick, with its lowest 50% of atoms held and Si outermost. In rev-vdW-DF2 it had the lowest surface energy of 18 endings of 9 low-index faces that aren't polar, each in its smallest cell, at chemical potentials midway between those of the film's equilibria with its two neighbouring solids. In rev-vdW-DF2's tests of this slab with Cl, CO and an adatom, a finer k-mesh than the energies' moved an energy of adsorption by up to 0.02 eV (2.5%), a wider cell (where the site was the same) by 0.009 eV (1.1%), and more held layers by 0.01 eV (1.2%), where the percentages are of those energies' mean size.", "method": "Plane-wave PAW DFT. rev-vdW-DF2 made the structures and vibrations, from starts that learned potentials proposed, and r²SCAN+rVV10, optB88-vdW and RPBE are single points on those structures. optB88-vdW is close kin to rev-vdW-DF2, so their agreement shows little, and RPBE has no dispersion, so it binds large fragments too weakly. A star marks what is adsorbed. Each fragment is alone in its cell on a clean face, where a film that grows is crowded and rough. Energies are electronic, with no zero-point energy unless they say so. The slab is Ni36Si72, with its lowest 54 atoms held, in a cell of 1.15 nm² by 27.5 Å, with a dipole correction. Its k-mesh is 2×2 shifted for structures and 3×3 shifted for energies, which are extrapolated from a Gaussian smearing of 0.2 eV. Each energy had a search for lower electronic states. rev-vdW-DF2's also tested for a magnet, and the other methods have spin only where it found one. Free molecules and solids were relaxed in rev-vdW-DF2 too, in cells and meshes of their own, and each method has one cutoff for them and the slab. Atoms count as bonded within 1.22 times the sum of their covalent radii plus 0.1 Å, and hollows of different stacking aren't told apart. Wavenumbers are with the slab held still, so by the reduced mass the stretch of a bond to one of its atoms is too low, by up to about half where that atom is much the lighter.", "search": "The learned potential PET-MAD relaxed 40 starts, which were made by docking it at random sites. It then tried 16 changes to the lowest. Another learned potential relaxed 96 more starts. DFT relaxed 5 of the proposed structures.", "known_errors": ["Against 9 binding energies of H, O and small molecules on Ru, Rh and Ir, derived from measurements, the mean absolute error was 0.33 eV (29% of the mean size) in rev-vdW-DF2, 0.49 (43%) in r²SCAN+rVV10, 0.33 (29%) in optB88-vdW and 0.29 (25%) in RPBE. In rev-vdW-DF2, all of them were too strong. RPBE's error is mostly that of NH₃ and two alkanes, which it binds too weakly or not at all. In rev-vdW-DF2, 7 differences between them of over 0.2 eV (0.61 on average) were 25% off, and 100% had the right sign. So rev-vdW-DF2 missed our pass mark (0.2 eV and 25%, with differences under 50% off and 85% right in sign). Trends between faces are barely tested. No measured case had a halogen, a precursor or a large ligand, or was on Mo or a compound.", "A random 75 early fragments were searched again, about three times as hard and from another seed. In rev-vdW-DF2 that found a state over 0.1 eV lower (3% of a mean formation energy) in 6 of them, by at most 0.8 eV. The larger ones among them had had about 50 to 65 starts on PET-MAD, where later ones have 112."], "adsorption_energy_eV": {"reaction": "CH3I(g) → CH3I*", "rev-vdW-DF2": -0.38, "r²SCAN+rVV10": -0.4, "optB88-vdW": -0.43, "RPBE": 0.1, "range": "0.53 eV, 162% of their mean size (0.05 eV without RPBE)", "signs": "differ, but only by RPBE's"}, "formation_energy_eV": {"reaction": "CH4(g) + HI(g) → CH3I* + H2(g)", "rev-vdW-DF2": 0.28, "r²SCAN+rVV10": 0.33, "optB88-vdW": 0.2, "RPBE": 0.84, "range": "0.64 eV, 155% of their mean size (0.13 eV without RPBE)", "signs": "agree"}, "desorption": {"about": "Whole, by detailed balance with an ideal gas, assuming that every collision sticks with no barrier, on 15 sites a nm². It may react sooner. The adsorbate's atoms vibrate harmonically on a rigid slab, with imaginary modes and those under 50 cm⁻¹ raised to that, which understates the entropy of what is loosely bound.", "°C": [200, 300, 400], "rev-vdW-DF2_zero_point_change_on_adsorbing_eV": 0.02, "free_energy_of_adsorption_at_10_Pa_eV": {"rev-vdW-DF2": [0.71, 0.92, 1.13], "r²SCAN+rVV10": [0.69, 0.9, 1.11], "optB88-vdW": [0.66, 0.87, 1.08]}, "log10_rate_constant_per_s": {"rev-vdW-DF2": [11.4, 11.9, 12.2], "r²SCAN+rVV10": [11.2, 11.7, 12.1], "optB88-vdW": [10.8, 11.4, 11.8], "range": [0.6, 0.5, 0.4]}, "unbound_at_this_structure_or_too_weakly_bound_for_a_rate_in": ["RPBE"]}, "in_rev-vdW-DF2": {"bonded": "no bond to the slab", "bonds_to_the_slab_Å": "none, and the nearest contact is 3.10 Å", "own_bonds_Å": {"C1–H2": 1.09, "C1–H3": 1.09, "C1–H4": 1.09, "C1–I5": 2.15}, "bader_charge_e": 0.09, "bader_charges_e": {"C1": -0.16, "H2": 0.06, "H3": 0.06, "H4": 0.06, "I5": 0.08}, "work_function_eV": {"clean": 4.74, "with_it": 4.24}, "largest_move_of_a_slab_atom_Å": 0.03, "wavenumbers_cm-1": "13 28 37 53 68 101 512 868 876 1228 1403 1405 2972 3078 3104", "poses_and_their_eV_above_it_on_the_structures_mesh": [["no bond to the slab", 0.0], ["no bond to the slab", 0.02]], "structure_Å": "C1 0.00 0.00 3.21; H2 -0.01 0.27 4.27; H3 0.91 0.33 2.71; H4 -0.90 0.35 2.69; I5 -0.02 -2.15 3.10"}, "run_times": ["a search for a fragment's poses with the learned potential PET-MAD (113 atoms): 208 s on 16 vCPUs (AMD EPYC).", "relaxations with a learned potential, and not DFT (113 atoms): 17 s on one shared H100.", "rev-vdW-DF2 relaxation of a slab, 6 runs (108 to 113 atoms): 33 to 1,182 s each on 16 vCPUs (AMD EPYC, Intel Xeon).", "rev-vdW-DF2 single point on a slab, with a search for lower electronic states, 3 runs (108 to 113 atoms): 26 to 305 s each on 16 vCPUs (AMD EPYC).", "r²SCAN+rVV10 single point on a slab, with a search for lower electronic states, 2 runs (108 to 113 atoms): 128 to 158 s each on 16 vCPUs (AMD EPYC).", "optB88-vdW single point on a slab, with a search for lower electronic states, 2 runs (108 to 113 atoms): 47 to 137 s each on 16 vCPUs (AMD EPYC).", "RPBE single point on a slab, with a search for lower electronic states, 2 runs (108 to 113 atoms): 45 to 58 s each on 16 vCPUs (AMD EPYC).", "rev-vdW-DF2 force constants of an adsorbate by finite differences in the DFT code (113 atoms): 879 s on 16 vCPUs (Intel Xeon)."]}